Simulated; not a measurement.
{"formula": "MgAs2", "space_group": "I4_122", "property": "self-trapping of a carrier as a small polaron", "of": {"carrier": "hole"}, "method": {"name": "r²SCAN supercell at one k-point, searched from several distortions in PBEsol, with the carrier's self-interaction avoided by taking its energy from an orbital of the distorted, neutral cell and its forces from a run with a twentieth of it", "program": "VASP 6.6.1, with our DFT code for the permittivities", "known_error": "In 34 cases in oxides and halides, of which only three were free holes, it agreed with measurement on whether a carrier traps itself."}, "notes": ["The supercell has 48 atoms, and its images lie 11.2 Å apart. In that cell, at one mean-value k-point, away from Γ, VASP relaxed three starting distortions with PBEsol, in which none bound the hole, and then the likeliest of them with r²SCAN. In r²SCAN, at that k-point, the undistorted cell's highest filled orbital is 90% on As and 10% on Mg, counting only what lies within spheres about the atoms.", "A starting distortion around a single atom was calculated for As, and for no other element.", "The remaining notes are on the crystal's structure and ground state.", "The gap in r²SCAN is typically 20 to 30% too narrow, by our tests."], "caution": "The crystal's structure or ground state is in some doubt; see the notes after the results.", "values": {"trapping_energy_eV": 0.0}, "structure": {"cell": {"a": 7.945, "c": 4.602}, "sites": [["Mg", "4a", 0, 0, 0], ["As", "8f", 0.4432, 0.25, 0.125]], "relaxed_in": "r²SCAN", "starting_structure": "a calculated one from the Alexandria database"}, "ground_state": {"method": "r²SCAN", "program": "our DFT code", "energy_above_hull_meV_per_atom": 46, "magnetic_order": "none"}, "notes_on_the_results": {"notes": ["No self-trapped hole was found. From the likeliest starting structure it spread too far to count as localised in both functionals, even when the forces that it exerts on the atoms were artificially increased. So the trapping energy is given as 0. A large polaron, wider than the cell, isn't ruled out.", "The remaining notes are on the crystal's structure and ground state.", "Only estimates put some other structures of this formula higher, so one may still be lower. They rest on stored DFT results in our DFT code's r²SCAN+rVV10, shifted by a fit to the scale of our DFT code's r²SCAN. Only the shift depends on structures that a learned potential relaxed."]}, "run_times": {"this_property": ["Our DFT code, r²SCAN single point (6 atoms, 81 k-points): 4 s on 4 vCPUs (AMD EPYC 9R45).", "Our DFT code, r²SCAN DFPT Γ-point phonons, permittivity and Born charges with their ground state (6 atoms, 160 k-points, 640-point k-mesh for the density and further k-points of its own for the field's response): 35 s on 16 vCPUs (AMD EPYC)."]}}